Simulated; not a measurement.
{"series": "A metal's adatom takes a ligand from the terrace and desorbs (the element that it takes: F; the atoms of that element that it already has: 3; its other ligands, which are O atoms: 0; the atoms of that element on the cell's terrace: 4)", "what_changes": "the metal and its face", "about": "These values are gathered from the members' own records, and the series may have further members that aren't given here. A pair of members is compared in the methods that have both. The methods disagree on it if two put it in opposite orders, each by more than any stated margin, and it's otherwise too close to tell if one is within that margin. Signs are counted likewise. A percentage is null where the mean size is within the margin. Agreement between methods doesn't show that they're right.", "quantities": [{"quantity": "the barrier to the ligand's uptake, from the lowest earlier minimum, in eV"}, {"quantity": "the reaction energy of the ligand's uptake, to the lowest adsorbed product found, in eV", "methods_and_checks": [{"for": ["Ir on Ir(111)", "Mo on Mo(110)", "Nb on Nb(110)", "Pt on Pt(111)", "Re on Re(0001)", "Ru on Ru(0001)", "Ru on RuAl(110)", "Ta on Ta(110)", "W on W(110)"], "about": "Plane-wave PAW DFT on slabs in the DFT code, with no zero-point terms. A learned potential proposed the structures, r²SCAN+rVV10 converged them, and any other method is a single point on those. This sort of step hasn't been checked against measurements. In a related check of 14 measured bonds of H, O, Cl and I atoms to metals, r²SCAN+rVV10 overbound by a mean 12% (28% in the four with a halogen), where RPBE erred by 5%. RPBE has no dispersion term, so can put a state that dispersion binds, as it does a large adsorbed molecule, far too high. The methods' agreement is therefore also counted without it."}, {"for": ["Rh on Rh(111)", "Ru on Ru(10-10)", "Ti on Ti(0001)"], "about": "Plane-wave PAW DFT on slabs in the DFT code, with no zero-point terms. A learned potential proposed the structures, r²SCAN+rVV10 converged them, and any other method is a single point on those. This sort of step hasn't been checked against measurements. In a related check of 14 measured bonds of H, O, Cl and I atoms to metals, r²SCAN+rVV10 overbound by a mean 12% (28% in the four with a halogen), where RPBE erred by 5%. The methods' agreement is therefore also counted without them."}]}, {"quantity": "the desorption energy of the lowest adsorbed product found, in eV", "methods_and_checks": [{"for": ["Ir on Ir(111)", "Mo on Mo(110)", "Nb on Nb(110)", "Pt on Pt(111)", "Re on Re(0001)", "Ru on Ru(0001)", "Ru on RuAl(110)", "Ta on Ta(110)", "W on W(110)"], "about": "Plane-wave PAW DFT on slabs in the DFT code, with no zero-point terms. A learned potential proposed the structures, r²SCAN+rVV10 converged them, and any other method is a single point on those. This sort of step hasn't been checked against measurements. In a related check of 14 measured bonds of H, O, Cl and I atoms to metals, r²SCAN+rVV10 overbound by a mean 12% (28% in the four with a halogen), where RPBE erred by 5%. RPBE has no dispersion term, so can put a state that dispersion binds, as it does a large adsorbed molecule, far too high. The methods' agreement is therefore also counted without it."}, {"for": ["Rh on Rh(111)", "Ru on Ru(10-10)", "Ti on Ti(0001)"], "about": "Plane-wave PAW DFT on slabs in the DFT code, with no zero-point terms. A learned potential proposed the structures, r²SCAN+rVV10 converged them, and any other method is a single point on those. This sort of step hasn't been checked against measurements. In a related check of 14 measured bonds of H, O, Cl and I atoms to metals, r²SCAN+rVV10 overbound by a mean 12% (28% in the four with a halogen), where RPBE erred by 5%. The methods' agreement is therefore also counted without them."}], "agreement": {"margin": 0.03, "rev-vdW-DF2 against r²SCAN+rVV10": {"on_each_pair's_order": {"agree": 59, "disagree": 6, "too_close_to_tell": 1}, "mean_difference": -0.347, "mean_absolute_difference_as_percent_of_the_mean_size": 8.2}, "RPBE against r²SCAN+rVV10": {"on_each_pair's_order": {"agree": 57, "disagree": 6, "too_close_to_tell": 3}, "mean_difference": -1.85, "mean_absolute_difference_as_percent_of_the_mean_size": 43.7}}}, {"quantity": "the reaction energy, to the product in the gas, in eV", "methods_and_checks": [{"for": ["Ir on Ir(111)", "Mo on Mo(110)", "Nb on Nb(110)", "Pt on Pt(111)", "Re on Re(0001)", "Ru on Ru(0001)", "Ru on RuAl(110)", "Ta on Ta(110)", "W on W(110)"], "about": "Plane-wave PAW DFT on slabs in the DFT code, with no zero-point terms. A learned potential proposed the structures, r²SCAN+rVV10 converged them, and any other method is a single point on those. This sort of step hasn't been checked against measurements. In a related check of 14 measured bonds of H, O, Cl and I atoms to metals, r²SCAN+rVV10 overbound by a mean 12% (28% in the four with a halogen), where RPBE erred by 5%. RPBE has no dispersion term, so can put a state that dispersion binds, as it does a large adsorbed molecule, far too high. The methods' agreement is therefore also counted without it."}, {"for": ["Rh on Rh(111)", "Ru on Ru(10-10)", "Ti on Ti(0001)"], "about": "Plane-wave PAW DFT on slabs in the DFT code, with no zero-point terms. A learned potential proposed the structures, r²SCAN+rVV10 converged them, and any other method is a single point on those. This sort of step hasn't been checked against measurements. In a related check of 14 measured bonds of H, O, Cl and I atoms to metals, r²SCAN+rVV10 overbound by a mean 12% (28% in the four with a halogen), where RPBE erred by 5%. The methods' agreement is therefore also counted without them."}], "agreement": {"margin": 0.03, "rev-vdW-DF2 against r²SCAN+rVV10": {"on_each_pair's_order": {"agree": 60, "disagree": 3, "too_close_to_tell": 3}, "mean_difference": -0.337, "mean_absolute_difference_as_percent_of_the_mean_size": 7.9}, "RPBE against r²SCAN+rVV10": {"on_each_pair's_order": {"agree": 57, "disagree": 7, "too_close_to_tell": 2}, "mean_difference": -1.81, "mean_absolute_difference_as_percent_of_the_mean_size": 42.0}}}]}